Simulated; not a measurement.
{"formula": "CsCoZrSe3", "space_group": "P2_1/m", "property": "electric field gradients and quadrupole couplings", "method": {"name": "r²SCAN+rVV10", "program": "dft", "known_error": "In our tests on 74 crystals, none a known magnet or with a U, 83 quadrupole couplings lay typically 10% from the measured ones, but small ones can be far off, and in four salts with nearly degenerate d orbitals Fe's Mössbauer splittings were mostly 1.6 to 3 times too large."}, "notes": ["The gradients are for atoms at rest. Vzz is the tensor's principal value of largest size. A coupling is the size of eQVzz/h, for the isotope's tabulated quadrupole moment Q (Stone, IAEA, INDC(NDS)-0833, 2021). A site's number counts its element's sites in the structure's order.", "The gradients are those of the magnetic state, whose order, uneven filling of the orbitals or slight distortion can give a site a gradient or an asymmetry that the structure's symmetry forbids. Where it makes a site's atoms differ, the largest is given. An NQR line leaves out the hyperfine field of that order, which would split it.", "The remaining notes are on the crystal's structure and ground state.", "r²SCAN's large moments can open a gap in a chalcogenide or pnictide of Fe, Co or Ni that is really a metal, as FeSe is, though a real gap may also be over twice as wide.", "r²SCAN+rVV10 can choose the wrong magnetic order, or give one to a crystal that really has none."], "values": {"sites": {"Cs": {"Vzz_1e21_V_per_m2": -9.26, "asymmetry": 0.52, "isotope": "133Cs", "quadrupole_coupling_size_MHz": 0.768, "highest_NQR_line_MHz": 0.16}, "Co": {"Vzz_1e21_V_per_m2": 2.51, "asymmetry": 0.11, "Vzz_axis": "at 15° to its shortest bond (to Se)", "isotope": "59Co", "quadrupole_coupling_size_MHz": 25.5, "highest_NQR_line_MHz": 5.46}, "Zr": {"Vzz_1e21_V_per_m2": -2.22, "asymmetry": 0.37, "isotope": "91Zr", "quadrupole_coupling_size_MHz": 9.46, "highest_NQR_line_MHz": 2.77}, "Se1": {"Vzz_1e21_V_per_m2": 9.82, "asymmetry": 0.27}, "Se2": {"Vzz_1e21_V_per_m2": -2.73, "asymmetry": 0.07}, "Se3": {"Vzz_1e21_V_per_m2": -8.22, "asymmetry": 0.07}}}, "structure": {"cell": {"a": 9.373, "b": 3.862, "c": 10.004, "beta": 115.81}, "sites": [["Cs", "2e", 0.238, 0.25, 0.2571], ["Co", "2e", 0.0814, 0.25, 0.6072], ["Zr", "2e", 0.6919, 0.25, 0.1625], ["Se", "2e", 0.12, 0.25, 0.8619], ["Se", "2e", 0.5219, 0.25, 0.8558], ["Se", "2e", 0.7926, 0.25, 0.4533]], "relaxed_in": "r²SCAN+rVV10", "starting_structure": "a calculated one from the Alexandria database"}, "ground_state": {"method": "r²SCAN+rVV10", "program": "dft", "energy_above_hull_meV_per_atom": 0, "magnetic_order": "antiferromagnetic"}, "notes_on_the_results": {"notes": ["By Löwdin's projections, Co's d orbitals hold 7.72 electrons, and dxy + dx²−y² − (dxz + dyz)/2 − dz² is +0.11, with z along the axis of Vzz. These counts move charge from anions to cations, so they compare only between sites with like neighbours, and to about 0.03 electron. A positive imbalance makes Vzz more positive, but uneven p orbitals, which aren't counted, often outweigh it."]}, "run_times": {"this_property": ["r²SCAN+rVV10 single point with electric field gradients (12 atoms, 120 k-points, spin-polarised): 83 s on 16 vCPUs (Intel Xeon).", "r²SCAN+rVV10 single point (12 atoms, 120 k-points, spin-polarised): 90 s on 16 vCPUs (Intel Xeon).", "Together these used 46 vCPU-minutes."]}}